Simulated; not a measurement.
{"formula": "La2Au3Ge", "space_group": "Pmm2", "property": "orbital make-up of the electronic states", "method": {"name": "r²SCAN, with Löwdin's projections of the states", "program": "our DFT code", "known_error": "In our tests on 61 crystals, our DFT code and VASP agreed within 0.05 eV on a centre and 1 point on a share nine times in ten, but another choice of orbitals often changes a share by 10 to 60% of itself, and typically moves a centre by 0.1 eV, or by 0.3 for an early metal's d and 0.7 for a metal's p."}, "notes": ["Our DFT code projects the states on free atoms' orbitals, made orthogonal by Löwdin's method, and our own script averages over energy, so counts and shares are approximate.", "A shell's centre is the mean energy of the middle 80% of its filled states, over all its element's atoms, and its marks are the means around their 10% and 90% points. Its count includes its share of the bonds, so a formally empty shell has one too.", "Energies are from the Fermi level, and states are counted down to −12 eV, or −17 for La 5d, Ge 4s and Ge 4p. A shell may have gaps between its marks, so its centre is a mean and needn't be a level. Weight in a distant band can pull a mark far out, and the centre too.", "Densities of states are of both spins, and are converged to about 5%, except beside narrow peaks and in dips. Those at the Fermi level are averaged over about 0.1 eV, so beside a steep edge they take in its tail.", "The rest of the states lies in shells that aren't named, such as most elements' outer s, or in no orbital, as between the atoms. Most metals' empty p shells aren't projected on, so their neighbours' counts and shares take in part of that weight.", "The d shell of La is wide enough to take in part of the neighbours' states, so its weight in the filled states and at the Fermi level can be too high.", "The f shell of La is empty in the free atom, so its count is mixed in from other states, and its weight in the filled states and at the Fermi level depends much on the projection.", "These states are calculated without spin–orbit coupling, which would split Au 5d."], "structure": {"cell": {"a": 3.845, "b": 4.551, "c": 8.231}, "sites": [["La", "1a", 0, 0, 0], ["La", "1b", 0, 0.5, 0.4985], ["Au", "1c", 0.5, 0, 0.3399], ["Au", "1c", 0.5, 0, 0.6765], ["Au", "1d", 0.5, 0.5, 0.1505], ["Ge", "1d", 0.5, 0.5, 0.8294]], "relaxed_in": "r²SCAN", "starting_structure": "a calculated one from the Alexandria database"}, "values": {"filled_shells": {"La 5d": {"electrons_per_atom": 2.1, "centre_eV": -2.81, "lower_mark_eV": -6.6, "upper_mark_eV": -0.3}, "La 4f": {"electrons_per_atom": 0.2, "centre_eV": -2.11, "lower_mark_eV": -5.5, "upper_mark_eV": -0.2}, "Au 5d": {"electrons_per_atom": 9.6, "centre_eV": -4.91, "lower_mark_eV": -6.0, "upper_mark_eV": -3.6}, "Ge 4s": {"electrons_per_atom": 1.5, "centre_eV": -8.65, "lower_mark_eV": -9.7, "upper_mark_eV": -3.2}, "Ge 4p": {"electrons_per_atom": 3.0, "centre_eV": -2.62, "lower_mark_eV": -5.8, "upper_mark_eV": -0.5}}, "states_at_the_fermi_level_per_eV_per_atom": 0.53, "mean_states_per_eV_per_atom_in_ranges_from_the_fermi_level": {"−1.5 to 0 eV": 0.49, "−0.3 to 0 eV": 0.52, "0 to 0.3 eV": 0.56, "0 to 1.5 eV": 0.68}, "shares_at_the_fermi_level_percent": {"La 5d": 47, "Ge 4p": 17, "La 4f": 7, "Au 5d": 6, "Ge 4s": 1, "the rest": 23}, "states_at_the_fermi_level_per_eV_per_atom_of_its_element": {"La 5d": 0.74, "La 4f": 0.1, "Au 5d": 0.058, "Ge 4s": 0.028, "Ge 4p": 0.53}}, "ground_state": {"method": "r²SCAN", "program": "our DFT code", "energy_above_hull_meV_per_atom": 30, "magnetic_order": "none"}, "notes_on_the_results": {"notes": ["Within 1.5 eV of the Fermi level the density of states, per eV and atom and averaged over about 0.1 eV, is highest (0.86) at +1.10 eV. Within 1.5 eV of the Fermi level it is lowest (0.44) at −1.30 eV.", "The remaining notes are on the crystal's structure and ground state.", "Another structure of this formula, one from Alexandria in space group Fmmm, lies 12 meV per atom below the crystal."]}, "run_times": {"this_property": ["Our DFT code, r²SCAN single point with density of states (6 atoms, 360 k-points, 2,040-point k-mesh for the density of states): 42 s on 16 vCPUs (Intel Xeon)."]}}